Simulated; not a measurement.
{"material": "A free film of cubic (fluorite, Fm-3m) CeO2 with (111) faces, 5 layers of cations thick, at its crystal's own lattice, with 3 × (O replaced by NH) on each face of the cell", "series": ["A free film of cubic (fluorite, Fm-3m) CeO2 with (111) faces, 5 layers of cations thick, at its crystal's own lattice, with both faces ended alike. What changes is the ending."], "method": "Plane-wave PAW DFT in VASP 6.6.1, with static nuclei and a 600 eV cutoff, on a neutral periodic film of Ce20O34N6H6 with 14 Å of vacuum and a dipole correction. It was cut from the crystal's r²SCAN+rVV10 structure (indexed on a cell of 5.427, 5.427 and 5.427 Å at 90.0°, 90.0° and 90.0°), with a face of 7.675 × 7.675 Å at 60.0°. Energies are on a 1×2 k-mesh that is shifted off Γ. Levels are on a 2×2 one with Γ, which can miss a band's edge, and so are HSE06's energies, as differences from r²SCAN+rVV10's. One-shot HSE06 is HSE06's energy and levels on r²SCAN+rVV10's orbitals, without self-consistency. There is no vibrational energy, substrate or electrode. The learned potential PET-MAD, with an electrostatic term of ours, relaxed 609 arrangements of a face on 1 cut of the crystal, with the inside held, and then 48 whole films. With its steps, r²SCAN+rVV10 relaxed 4 structures, and this is the lowest that keeps the phase. The others ended +0.06, +0.06 and +0.10 eV from it. No larger cell was searched, and no other phase unless the film fell into it. Every atom was free, with no symmetry. The other functionals' values are single points on that structure and on its crystal's. By our own marks, a film keeps its phase if at most a twentieth of its middle layers' bonds break, as few are new, and as vectors they lie within 0.35 Å of the crystal's on average. A bond that moves by over 1.2 Å counts as broken.", "known_errors": ["We have no measured energy for this sort of ending.", "The crystals' ionisation energies in HSE06, one-shot or self-consistent, against 9 from photoemission on oxides and GaN: 7% off on average (our mark is 10%), and 3 are too large in size; the changes between them are 71% off (mark 50%), and 24 of 27 go the right way. This missed our marks.", "A search with twice the effort, from another seed, found a lower form, by over 0.02 J/m², in 3 of 34 films with an ending or moved ions that keep their phase. The largest gain was 0.09 J/m², or 8% of their mean surface energy.", "The records give the forms so found, but a film with no such start may have missed as much.", "With hydrogen on the faces, the levels depend on which of several nearly tied arrangements is lowest. In 33 of our first 94 watered films with several forms, those within 0.1 eV of each other differed by over 0.5 eV in the vacuum's step, and by up to 1.9 eV, or 30% of an ionisation energy.", "In PBEsol, Quantum ESPRESSO's energies for each area differ from VASP's by 1.1% on average, in 82 of our bare films.", "On average over the 20 of our bare CeO2 films that had both, one-shot HSE06 differs from self-consistent HSE06 by 1.1% in the energy for each area, -0.05 eV (-0.7%) in the ionisation energy and +1.02 eV (+32.1%) in the gap."], "thickness_at_the_crystal's_density_nm": 1.57, "r²SCAN+rVV10_phase": "Of the 64 bonds that its middle has as cut, it has broken 0, and it has made 0 new. As vectors they lie 0.01 Å from the crystal's. The coordination there is 8.0. So it keeps its phase.", "energies": {"about": "The film's energy over that of its crystal and the gases, for the area of its two faces, so it's their mean. The cell takes up 6 NH3 and gives off 6 H2O, as free molecules at 0 K.", "surface_energy_J_per_m2": {"r²SCAN+rVV10": 2.329, "r²SCAN": 2.142, "PBEsol": 2.054, "LDA": 2.252, "one-shot HSE06": 2.026, "spread_as_percent_of_the_main_value": 13}, "the_compound's_usual_phase": "cubic (fluorite, Fm-3m)", "the_film's_energy_over_that_phase's_crystal_and_the_gases_meV_per_cation": {"r²SCAN+rVV10": 741.6, "r²SCAN": 682.0, "PBEsol": 654.0, "LDA": 717.1, "one-shot HSE06": 645.2}, "coverage": "5.88 × (O replaced by NH) per nm²", "energy_of_the_change_from_the_bare_film_eV": {"for": "each (O replaced by NH)", "r²SCAN+rVV10": 1.352, "r²SCAN": 1.379, "PBEsol": 1.303, "LDA": 1.309, "one-shot HSE06": 1.298, "methods_agree_on_the_sign": "yes"}}, "r²SCAN+rVV10_stress": {"about": "The film's stress beyond its crystal's, as the mean of its two faces. It's positive where a face would shrink, and x is along the cell's first axis.", "surface_stress_N_per_m": {"xx": 2.45, "yy": 2.44, "xy": 0.01}}, "levels_eV": {"the_top's_vacuum_over_the_bottom's": {"r²SCAN+rVV10": 0.0, "r²SCAN": 0.0, "PBEsol": 0.0, "LDA": 0.0}, "about_the_edges": "Against the vacuum beside each face. The film's own edges are its last filled and first empty levels, wherever in the film they lie. The crystal's edges are those of the bulk, placed by the mean potential at the middle layers' cations, so they leave out surface states and confinement.", "the_film's_own_edges": {"r²SCAN+rVV10": {"top": {"ionisation_energy": 5.18, "electron_affinity": 3.57}, "bottom": {"ionisation_energy": 5.18, "electron_affinity": 3.57}, "gap": 1.61}, "one-shot HSE06": {"top": {"ionisation_energy": 5.63, "electron_affinity": 1.85}, "bottom": {"ionisation_energy": 5.63, "electron_affinity": 1.85}, "gap": 3.78}}, "the_crystal's_edges": {"r²SCAN+rVV10": {"top": {"ionisation_energy": 5.78, "electron_affinity": 3.6}, "bottom": {"ionisation_energy": 5.78, "electron_affinity": 3.61}, "gap": 2.18}, "one-shot HSE06": {"top": {"ionisation_energy": 6.34, "electron_affinity": 1.89}, "bottom": {"ionisation_energy": 6.34, "electron_affinity": 1.9}, "gap": 4.44}}, "change_in_the_crystal's_ionisation_energy_from_the_bare_film_as_the_faces'_mean": {"r²SCAN+rVV10": -0.89, "one-shot HSE06": -0.87, "methods_agree_on_the_sign": "yes"}}, "r²SCAN+rVV10_structure": {"about": "Coordinations are Hoppe's effective ones, with their weighted bond lengths. An anion's charge is Bader's, with its hydrogens'. A face's anions are those down to 1.2 Å under its outer layer of cations.", "space_group_within_0.05_A": "C2/m", "its_cut_leaves_two_like_faces": true, "the_crystal": {"coordination": 8.0, "bond_A": 2.35, "bader_charge_e": 2.39, "anions": ["8 O on 4 cations at 2.35 Å, -1.19 e"]}, "layers_of_cations_from_the_top": {"coordination": [7.0, 8.0, 8.0, 8.0, 7.0], "bond_A": [2.371, 2.35, 2.35, 2.35, 2.371], "bader_charge_e": [2.31, 2.39, 2.39, 2.39, 2.31]}, "spacings_between_them_A": [3.124, 3.134, 3.134, 3.124], "their_changes_from_the_crystal's_percent": [-0.3, 0.0, 0.0, -0.3], "each_face's_anions_and_any_foreign_ones_inside": {"top": ["3 NH on 3 cations at 2.44 Å, -1.06 e", "1 O on 3 cations at 2.32 Å, -1.21 e", "4 O on 4 cations at 2.35 Å, -1.19 e"], "bottom": ["3 NH on 3 cations at 2.44 Å, -1.06 e", "1 O on 3 cations at 2.32 Å, -1.21 e", "4 O on 4 cations at 2.35 Å, -1.19 e"]}, "cell_A": [[7.675, 0.0, 0.0], [3.837, 6.646, 0.0], [0.0, 0.0, 30.6]], "fractional_positions": {"H": "0.0024 0.0024 0.7709; 0.0023 0.4947 0.7709; 0.4945 0.0024 0.7709; 0.4975 0.0057 0.2291; 0.0053 0.4979 0.2291; 0.4976 0.4980 0.2291", "N": "0.0005 0.0005 0.7373; 0.0005 0.4985 0.7373; 0.4986 0.0005 0.7373; 0.4993 0.0021 0.2627; 0.0013 0.5000 0.2627; 0.4993 0.5000 0.2627", "O": "0.4999 0.4999 0.7299; 0.6691 0.1615 0.6788; 0.1616 0.6690 0.6788; 0.6690 0.6690 0.6788; 0.1665 0.1665 0.6785; 0.3343 0.3343 0.6288; 0.3343 0.8312 0.6288; 0.8311 0.3343 0.6288; 0.8332 0.8333 0.6276; 0.0007 0.0008 0.5770; 0.0009 0.4985 0.5770; 0.4983 0.0010 0.5770; 0.4997 0.5000 0.5766; 0.6669 0.6672 0.5257; 0.6672 0.1660 0.5256; 0.1657 0.6675 0.5256; 0.1664 0.1667 0.5255; 0.3334 0.3338 0.4745; 0.8326 0.3345 0.4744; 0.3341 0.8330 0.4744; 0.8329 0.8333 0.4743; 0.0000 0.0006 0.4234; 0.4990 0.0021 0.4230; 0.0015 0.4995 0.4230; 0.4992 0.4997 0.4230; 0.6666 0.6673 0.3724; 0.1655 0.6693 0.3712; 0.6687 0.1662 0.3712; 0.1656 0.1662 0.3712; 0.3333 0.3340 0.3215; 0.8308 0.8315 0.3212; 0.8308 0.3389 0.3212; 0.3383 0.8315 0.3212; 0.0000 0.0006 0.2701", "Ce": "0.8332 0.8331 0.7047; 0.3351 0.3349 0.7044; 0.3352 0.8291 0.7044; 0.8294 0.3350 0.7044; 0.1665 0.1666 0.6028; 0.6668 0.1661 0.6023; 0.1660 0.6669 0.6023; 0.6668 0.6669 0.6023; 0.4998 0.5001 0.5000; 0.0002 0.4999 0.5000; 0.4995 0.0006 0.5000; 0.0000 0.0004 0.5000; 0.8330 0.8336 0.3977; 0.8330 0.3344 0.3977; 0.3338 0.8336 0.3977; 0.3333 0.3339 0.3972; 0.6705 0.1655 0.2956; 0.1647 0.1656 0.2956; 0.1647 0.6713 0.2956; 0.6666 0.6674 0.2953"}}, "run_times": ["a crystal's r²SCAN+rVV10 relaxation in VASP, with steps from PET-MAD (12 atoms): 352 s on 16 vCPUs (AMD EPYC).", "a search of the faces with the learned potential PET-MAD, 5 runs (60 to 66 atoms): 250 to 533 s each on 16 vCPUs (AMD EPYC, Intel Xeon).", "a film's r²SCAN+rVV10 relaxation in VASP, with steps from PET-MAD, 7 runs (60 to 66 atoms): 969 to 2,237 s each on 16 vCPUs (AMD EPYC, Intel Xeon).", "relaxations with the learned potential PET-MAD, 3 runs (60 to 66 atoms): 30 to 51 s each on 8 vCPUs (AMD EPYC, Intel Xeon).", "a film's single points in VASP, in r²SCAN+rVV10, r²SCAN, PBEsol and the LDA, with Bader's charges by critic2, 2 runs (60 to 66 atoms): 1,842 to 2,503 s each on 16 vCPUs (Intel Xeon).", "a film's one-shot HSE06 single point in VASP, after one in r²SCAN+rVV10 (66 atoms): 1,031 s on 32 vCPUs (Intel Xeon).", "a crystal's single points in VASP, in r²SCAN+rVV10, r²SCAN, PBEsol and the LDA, with Bader's charges by critic2 (12 atoms): 293 s on 8 vCPUs (AMD EPYC).", "a crystal's one-shot HSE06 single point in VASP, after one in r²SCAN+rVV10, 2 runs (12 atoms): 158 to 284 s each on 8 vCPUs (AMD EPYC).", "a crystal's single points in VASP, in r²SCAN+rVV10, r²SCAN, PBEsol and the LDA, with Bader's charges by critic2 (12 atoms): 230 s on 16 vCPUs (AMD EPYC).", "a film's one-shot HSE06 single point in VASP, after one in r²SCAN+rVV10 (60 atoms): 2,303 s on 16 vCPUs (Intel Xeon).", "a molecule's r²SCAN+rVV10 relaxation in VASP, and its single points in the other functionals, 2 runs (3 to 4 atoms): 344 to 457 s each on 16 vCPUs (AMD EPYC, Intel Xeon)."]}